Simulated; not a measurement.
{"fragment": "CH2CHCH", "formula": "C3H4", "face": "NiSi₂(111)", "about": "Part of a network of reactions for the thermal atomic layer deposition of NiSi2 on itself. The slab was cut from the crystal at rev-vdW-DF2's lattice (a = 5.437 Å), and is 10.9 Å thick, with its lowest 50% of atoms held and Si outermost. In rev-vdW-DF2 it had the lowest surface energy of 18 endings of 9 low-index faces that aren't polar, each in its smallest cell, at chemical potentials midway between those of the film's equilibria with its two neighbouring solids. In rev-vdW-DF2's tests of this slab with Cl, CO and an adatom, a finer k-mesh than the energies' moved an energy of adsorption by up to 0.02 eV (2.5%), a wider cell (where the site was the same) by 0.009 eV (1.1%), and more held layers by 0.01 eV (1.2%), where the percentages are of those energies' mean size.", "method": "Plane-wave PAW DFT. rev-vdW-DF2 made the structures and vibrations, from starts that learned potentials proposed, and r²SCAN+rVV10, optB88-vdW and RPBE are single points on those structures. optB88-vdW is close kin to rev-vdW-DF2, so their agreement shows little, and RPBE has no dispersion, so it binds large fragments too weakly. A star marks what is adsorbed. Each fragment is alone in its cell on a clean face, where a film that grows is crowded and rough. Energies are electronic, with no zero-point energy unless they say so. The slab is Ni36Si72, with its lowest 54 atoms held, in a cell of 1.15 nm² by 27.5 Å, with a dipole correction. Its k-mesh is 2×2 shifted for structures and 3×3 shifted for energies, which are extrapolated from a Gaussian smearing of 0.2 eV. Each energy had a search for lower electronic states. rev-vdW-DF2's also tested for a magnet, and the other methods have spin only where it found one. Free molecules and solids were relaxed in rev-vdW-DF2 too, in cells and meshes of their own, and each method has one cutoff for them and the slab. Atoms count as bonded within 1.22 times the sum of their covalent radii plus 0.1 Å, and hollows of different stacking aren't told apart. Wavenumbers are with the slab held still, so by the reduced mass the stretch of a bond to one of its atoms is too low, by up to about half where that atom is much the lighter.", "search": "The learned potential PET-MAD relaxed 112 starts, which were made by docking it at random sites. It then tried 64 changes to the lowest. Another learned potential relaxed 144 more starts. DFT relaxed 3 of the proposed structures.", "known_errors": ["Against 9 binding energies of H, O and small molecules on Ru, Rh and Ir, derived from measurements, the mean absolute error was 0.33 eV (29% of the mean size) in rev-vdW-DF2, 0.49 (43%) in r²SCAN+rVV10, 0.33 (29%) in optB88-vdW and 0.29 (25%) in RPBE. In rev-vdW-DF2, all of them were too strong. RPBE's error is mostly that of NH₃ and two alkanes, which it binds too weakly or not at all. In rev-vdW-DF2, 7 differences between them of over 0.2 eV (0.61 on average) were 25% off, and 100% had the right sign. So rev-vdW-DF2 missed our pass mark (0.2 eV and 25%, with differences under 50% off and 85% right in sign). Trends between faces are barely tested. No measured case had a halogen, a precursor or a large ligand, or was on Mo or a compound.", "A random 75 early fragments were searched again, about three times as hard and from another seed. In rev-vdW-DF2 that found a state over 0.1 eV lower (3% of a mean formation energy) in 6 of them, by at most 0.8 eV. The larger ones among them had had about 50 to 65 starts on PET-MAD, where later ones have 112."], "first_starts_that_became_something_else_on_PET-MAD": {"cyclo[CH2CHCH]*": 2}, "formation_energy_eV": {"reaction": "3 CH4(g) → CH2CHCH* + 4 H2(g)", "rev-vdW-DF2": 2.73, "r²SCAN+rVV10": 2.93, "optB88-vdW": 2.64, "RPBE": 3.55, "range": "0.91 eV, 31% of their mean size (0.29 eV without RPBE)", "signs": "agree"}, "in_rev-vdW-DF2": {"bonded": "C to 1 Si (×2)", "bonds_to_the_slab_Å": {"C1–Si(s)": [1.88], "C5–Si(s)": [1.92]}, "own_bonds_Å": {"C1–H2": 1.1, "C1–C3": 1.35, "C3–H4": 1.1, "C3–C5": 1.51, "C5–H6": 1.11, "C5–H7": 1.1}, "bader_charge_e": -1.25, "bader_charges_e": {"C1": -0.71, "H2": 0.03, "C3": -0.02, "H4": 0.02, "C5": -0.63, "H6": 0.03, "H7": 0.02}, "work_function_eV": {"clean": 4.74, "with_it": 4.4}, "largest_move_of_a_slab_atom_Å": 0.2, "poses_and_their_eV_above_it_on_the_structures_mesh": [["C to 1 Si (×2)", 0.0], ["C to 1 Ni and 1 Si; C to 1 Si (×2)", 0.44]], "structure_Å": "C1 0.00 0.00 1.84; H2 0.22 0.83 2.52; C3 -0.58 -1.08 2.41; H4 -0.76 -0.99 3.49; C5 -1.02 -2.43 1.89; H6 -0.25 -3.18 2.18; H7 -1.93 -2.73 2.45; Si(s) 0.42 0.36 0.04; Si(s) -1.37 -2.77 0.03"}, "run_times": ["a search for a fragment's poses with the learned potential PET-MAD (115 atoms): 805 s on 16 vCPUs (Intel Xeon).", "relaxations with a learned potential, and not DFT (115 atoms): 17 s on one shared H100.", "rev-vdW-DF2 relaxation of a slab, 4 runs (108 to 115 atoms): 33 to 245 s each on 16 vCPUs (AMD EPYC).", "rev-vdW-DF2 single point on a slab, with a search for lower electronic states, 3 runs (108 to 115 atoms): 26 to 934 s each on 16 vCPUs (AMD EPYC, Intel Xeon).", "r²SCAN+rVV10 single point on a slab, with a search for lower electronic states, 2 runs (108 to 115 atoms): 128 to 281 s each on 16 vCPUs (AMD EPYC).", "optB88-vdW single point on a slab, with a search for lower electronic states, 2 runs (108 to 115 atoms): 47 to 74 s each on 16 vCPUs (AMD EPYC).", "RPBE single point on a slab, with a search for lower electronic states, 2 runs (108 to 115 atoms): 38 to 45 s each on 16 vCPUs (AMD EPYC).", "rev-vdW-DF2 force constants of an adsorbate by finite differences in the DFT code, 2 runs (115 atoms): 569 to 914 s each on 16 vCPUs (AMD EPYC)."]}